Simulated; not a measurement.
{"material": "amorphous Si₀.₉Ta₀.₁O₁.₇₆N₀.₂ on InAs", "family": "amorphous insulators on silicon, germanium and other cubic channels", "design": {"channel": "InAs", "host": "Si", "guest": "Ta", "share": 0.1, "nitrogen": 0.1}, "what": "one periodic stack of amorphous Si₀.₉Ta₀.₁O₁.₇₆N₀.₂ and InAs(001), with two interfaces", "formula": "In48Ta6As40N12O113Si52", "method": "A stack is periodic, with two abrupt interfaces on InAs(001), and has no native oxide, interlayer, hydrogen or fixed charge. Both of the channel's faces end in In. The insulator has just enough extra anions to take the electrons of the faces' cut bonds. The insulator was melted and quenched between the faces by the learned potential PET-MAD, with every mass set to 25 u, under restraints that keep the channel whole, its back bonds free of anions, the anions apart and the film unpolarised. Then r²SCAN relaxed it for up to about eight steps at one k-point, with the channel's inner planes held, and lined up the two sides by the potentials at their atoms. The insulator's edges are medians over 6 cells of the glass alone, which PET-MAD quenched and r²SCAN relaxed. They are from PBE0 with 1/ε∞ of exact exchange, in one snapshot of PET-MAD's zero-point and 300 K vibrations. The channel's edges are HSE06's at r²SCAN's lattice, with the valence edge raised as spin–orbit coupling raises r²SCAN's. The code is our DFT code, but for the channel's lattice and spin–orbit shift and the glass's ε∞, which are VASP's.", "check_against_measurements": {"summary": "This method failed its check, against internal photoemission from one group on 12 channels and photoemission from seven groups on silicon. Between channels, a change in the insulator's conduction edge over the channel's valence edge was 0.68 eV off (root mean square), where 0.5 was allowed and predicting no change gives 0.70. A change of insulator was 0.69 eV off for electrons, against 0.64, and 0.87 for holes, against 0.92. Without silica, both were about twice as far off as predicting no change. Against internal photoemission, the conduction edges of insulators other than silica lay 0.5 eV too low on silicon, on average, and 0.5 eV too high on germanium. Barriers for holes were 0.7 eV too high on average, and Al₂O₃'s and HfO₂'s on silicon 0.9 to 2.3 eV too high. Nine of the alloy channels weren't compared, SiGe among them. The channel's gap, which the barrier for electrons subtracts, is unchecked, as are the density, the permittivity and the bonds.", "properties": {}}, "caveats": ["The potential feels no long-range field, and it sets where the ions near the interface end up, and so the interface's dipole. Melting eight pairs again in r²SCAN moved their mean barriers by up to 0.7 eV, and the standard errors leave that out.", "A stack has a gap if r²SCAN gives it over 0.3 eV at its one k-point. The others are averaged in, and the mean is unsound if they are the majority.", "By our own rule, a cell is partly crystallised if its cations' strongest Bragg peak is over half a perfect crystal's. Glassy ones have 0.15 to 0.4 of it, and some lie between.", "The hybrid's gaps of these glasses can miss those of real films by about 2 eV either way. Silica's is 9.9 eV against a measured 8.9 (Afanas'ev and Stesmans, 2000)."], "this_stack": {"electron_barrier_ev": null, "hole_barrier_ev": null, "r2scan_gap_at_one_k_point_ev": 0.114}, "mean_of_all_stacks": {"electron_barrier_ev": null, "hole_barrier_ev": null, "percent_with_a_gap": 30.0}, "partly_crystallised": false, "strongest_bragg_peak_of_the_cations": 0.135, "mean_atom_of_the_channel_faces": {"bonds_to_insulator_anions": 2.125, "bonds_to_insulator_cations": 0.25, "bonds_along_the_face": 0.125, "share_with_under_four_bonds": 0.062}, "largest_force_left_ev_angstrom": 0.124, "quench_ps": 13.8, "structure_from_learned_potential": {"lattice_angstrom": [[12.219, 0.0, 0.0], [0.0, 12.219, 0.0], [0.0, 0.0, 33.967]], "sites_fractional": [["In", 0.0997, 0.9931, 0.4771], ["In", 0.22, 0.2304, 0.4229], ["In", 0.9894, 0.5078, 0.4386], ["In", 0.3014, 0.7944, 0.4479], ["In", 0.4727, 0.9625, 0.4524], ["In", 0.8415, 0.2682, 0.4497], ["In", 0.506, 0.5009, 0.4358], ["In", 0.756, 0.7402, 0.4538], ["As", 0.1113, 0.3869, 0.3912], ["As", 0.3868, 0.1168, 0.4007], ["As", 0.14, 0.8888, 0.4079], ["As", 0.3757, 0.6348, 0.4014], ["As", 0.6453, 0.3615, 0.4059], ["As", 0.9104, 0.1083, 0.4074], ["As", 0.6337, 0.8767, 0.4085], ["As", 0.8672, 0.6368, 0.3974], ["In", 0.9882, 0.2412, 0.3556], ["In", 0.253, 0.0018, 0.3576], ["In", 0.0092, 0.7624, 0.3611], ["In", 0.2565, 0.508, 0.3566], ["In", 0.5089, 0.254, 0.3597], ["In", 0.7569, 0.0087, 0.3631], ["In", 0.5113, 0.7585, 0.3598], ["In", 0.7447, 0.497, 0.3585], ["As", 0.125, 0.125, 0.3148], ["As", 0.375, 0.375, 0.3148], ["As", 0.125, 0.625, 0.3148], ["As", 0.375, 0.875, 0.3148], ["As", 0.625, 0.125, 0.3148], ["As", 0.875, 0.375, 0.3148], ["As", 0.625, 0.625, 0.3148], ["As", 0.875, 0.875, 0.3148], ["In", 0.0, 0.0, 0.2698], ["In", 0.25, 0.25, 0.2698], ["In", 0.0, 0.5, 0.2698], ["In", 0.25, 0.75, 0.2698], ["In", 0.5, 0.0, 0.2698], ["In", 0.75, 0.25, 0.2698], ["In", 0.5, 0.5, 0.2698], ["In", 0.75, 0.75, 0.2698], ["As", 0.125, 0.375, 0.2248], ["As", 0.375, 0.125, 0.2248], ["As", 0.125, 0.875, 0.2248], ["As", 0.375, 0.625, 0.2248], ["As", 0.625, 0.375, 0.2248], ["As", 0.875, 0.125, 0.2248], ["As", 0.625, 0.875, 0.2248], ["As", 0.875, 0.625, 0.2248], ["In", 0.0, 0.25, 0.1799], ["In", 0.25, 0.0, 0.1799], ["In", 0.0, 0.75, 0.1799], ["In", 0.25, 0.5, 0.1799], ["In", 0.5, 0.25, 0.1799], ["In", 0.75, 0.0, 0.1799], ["In", 0.5, 0.75, 0.1799], ["In", 0.75, 0.5, 0.1799], ["As", 0.125, 0.125, 0.1349], ["As", 0.375, 0.375, 0.1349], ["As", 0.125, 0.625, 0.1349], ["As", 0.375, 0.875, 0.1349], ["As", 0.625, 0.125, 0.1349], ["As", 0.875, 0.375, 0.1349], ["As", 0.625, 0.625, 0.1349], ["As", 0.875, 0.875, 0.1349], ["In", 0.0084, 0.0017, 0.0873], ["In", 0.2505, 0.2531, 0.0861], ["In", 0.0059, 0.5, 0.0886], ["In", 0.2456, 0.7478, 0.086], ["In", 0.4785, 0.0191, 0.0922], ["In", 0.7462, 0.2543, 0.0935], ["In", 0.4923, 0.5032, 0.0908], ["In", 0.7462, 0.7527, 0.0942], ["As", 0.1463, 0.4038, 0.0396], ["As", 0.3444, 0.1031, 0.0413], ["As", 0.1231, 0.8689, 0.0349], ["As", 0.3654, 0.6082, 0.0401], ["As", 0.6045, 0.3594, 0.0503], ["As", 0.8859, 0.1518, 0.0477], ["As", 0.6055, 0.874, 0.0562], ["As", 0.8616, 0.6243, 0.05], ["In", 0.0002, 0.2992, 0.0009], ["In", 0.2488, 0.8312, 0.9668], ["In", 0.9521, 0.7695, 0.0043], ["In", 0.2746, 0.509, 0.9715], ["In", 0.4738, 0.2336, 0.005], ["In", 0.7491, 0.005, 0.0292], ["In", 0.5061, 0.7344, 0.0072], ["In", 0.7306, 0.4901, 0.0135], ["O", 0.4883, 0.8504, 0.8954], ["Si", 0.4992, 0.6941, 0.6458], ["N", 0.8917, 0.3603, 0.9028], ["O", 0.4702, 0.7995, 0.6198], ["O", 0.0242, 0.9324, 0.6881], ["N", 0.7865, 0.7922, 0.5134], ["Ta", 0.0055, 0.3957, 0.5317], ["O", 0.8277, 0.1297, 0.5713], ["O", 0.7704, 0.3901, 0.837], ["O", 0.4917, 0.0175, 0.6989], ["Si", 0.5914, 0.4844, 0.6081], ["O", 0.5999, 0.5527, 0.7144], ["O", 0.6694, 0.8153, 0.8618], ["Si", 0.863, 0.3008, 0.6724], ["Si", 0.9662, 0.8943, 0.7287], ["Si", 0.8055, 0.2555, 0.5835], ["O", 0.5046, 0.7083, 0.8359], ["O", 0.8359, 0.922, 0.7297], ["Si", 0.1103, 0.1863, 0.9234], ["Si", 0.3778, 0.6978, 0.8229], ["O", 0.4267, 0.0334, 0.9299], ["O", 0.233, 0.5404, 0.6083], ["Si", 0.2996, 0.5098, 0.8671], ["Si", 0.0778, 0.6548, 0.9284], ["O", 0.9686, 0.6323, 0.4793], ["Si", 0.6716, 0.3119, 0.5204], ["Si", 0.4159, 0.4678, 0.5373], ["O", 0.9762, 0.7104, 0.9503], ["Si", 0.2092, 0.5868, 0.5646], ["Si", 0.6697, 0.6606, 0.7034], ["O", 0.3482, 0.3521, 0.5392], ["O", 0.1067, 0.122, 0.6766], ["O", 0.975, 0.7656, 0.7277], ["Ta", 0.0469, 0.4194, 0.8763], ["Si", 0.832, 0.4256, 0.94], ["Si", 0.8015, 0.3035, 0.8709], ["O", 0.7822, 0.8411, 0.798], ["O", 0.4714, 0.1535, 0.5628], ["O", 0.7321, 0.4839, 0.7675], ["O", 0.2047, 0.2853, 0.7086], ["O", 0.8006, 0.9432, 0.9176], ["O", 0.8255, 0.4254, 0.6794], ["Si", 0.151, 0.0223, 0.5735], ["Si", 0.0855, 0.2314, 0.7027], ["O", 0.8866, 0.9976, 0.8539], ["O", 0.2163, 0.0227, 0.788], ["N", 0.2324, 0.4894, 0.6872], ["O", 0.3169, 0.4174, 0.7568], ["Si", 0.6202, 0.4551, 0.7465], ["Si", 0.7717, 0.7676, 0.8373], ["O", 0.1385, 0.9771, 0.6189], ["O", 0.6233, 0.6076, 0.9811], ["O", 0.5687, 0.6092, 0.6202], ["Si", 0.9237, 0.0481, 0.5835], ["Si", 0.4065, 0.3554, 0.9251], ["Si", 0.5053, 0.0748, 0.6567], ["O", 0.3139, 0.642, 0.8595], ["O", 0.6293, 0.6501, 0.5356], ["O", 0.6355, 0.1225, 0.7415], ["Si", 0.4838, 0.9146, 0.938], ["O", 0.7744, 0.5441, 0.9292], ["O", 0.5513, 0.271, 0.5064], ["O", 0.7222, 0.3606, 0.9571], ["O", 0.5188, 0.4555, 0.7767], ["Si", 0.3475, 0.1116, 0.9032], ["O", 0.8842, 0.565, 0.5473], ["O", 0.5747, 0.4005, 0.644], ["O", 0.9158, 0.6259, 0.7795], ["O", 0.6505, 0.6026, 0.461], ["Si", 0.712, 0.2279, 0.7355], ["Si", 0.9028, 0.8619, 0.5237], ["O", 0.5858, 0.65, 0.9047], ["N", 0.9554, 0.3813, 0.4797], ["Si", 0.9878, 0.6282, 0.5254], ["N", 0.4875, 0.5058, 0.497], ["O", 0.0584, 0.5265, 0.9201], ["O", 0.8986, 0.3345, 0.5638], ["Ta", 0.2547, 0.2596, 0.5099], ["O", 0.6973, 0.2479, 0.8932], ["O", 0.3197, 0.5597, 0.5407], ["O", 0.8963, 0.4326, 0.982], ["O", 0.8614, 0.2039, 0.8443], ["Si", 0.3943, 0.4833, 0.7879], ["O", 0.5795, 0.7351, 0.6804], ["Si", 0.701, 0.7538, 0.5514], ["O", 0.3859, 0.6338, 0.6562], ["Si", 0.5599, 0.7536, 0.8756], ["O", 0.5379, 0.3753, 0.9194], ["O", 0.9458, 0.929, 0.4867], ["Si", 0.8941, 0.9047, 0.8875], ["Si", 0.5276, 0.8988, 0.5968], ["O", 0.6857, 0.2877, 0.5675], ["Si", 0.1201, 0.8546, 0.8858], ["O", 0.6217, 0.8512, 0.5675], ["O", 0.2272, 0.8864, 0.91], ["O", 0.5059, 0.459, 0.5728], ["O", 0.1212, 0.2998, 0.5379], ["O", 0.7755, 0.6295, 0.6766], ["Si", 0.5502, 0.0213, 0.7428], ["N", 0.9882, 0.5648, 0.7001], ["O", 0.9497, 0.5142, 0.847], ["O", 0.2633, 0.3479, 0.4674], ["N", 0.0907, 0.5412, 0.5408], ["O", 0.821, 0.2689, 0.6292], ["Si", 0.2652, 0.5845, 0.6518], ["O", 0.9959, 0.2987, 0.6763], ["O", 0.1905, 0.7508, 0.4913], ["O", 0.0644, 0.1798, 0.9673], ["Si", 0.952, 0.1105, 0.8557], ["O", 0.3749, 0.4482, 0.8334], ["O", 0.1899, 0.6631, 0.9569], ["Ta", 0.349, 0.9781, 0.8121], ["O", 0.0186, 0.1301, 0.8945], ["O", 0.896, 0.9289, 0.5648], ["Ta", 0.8343, 0.5182, 0.81], ["Si", 0.0951, 0.9889, 0.8036], ["Si", 0.6168, 0.5509, 0.5042], ["O", 0.7527, 0.6389, 0.8304], ["O", 0.626, 0.9137, 0.7471], ["O", 0.3677, 0.1566, 0.4971], ["Si", 0.8181, 0.5797, 0.5901], ["O", 0.1256, 0.3102, 0.9083], ["O", 0.9073, 0.5583, 0.6243], ["N", 0.4548, 0.0202, 0.7782], ["O", 0.1695, 0.6681, 0.6671], ["N", 0.1588, 0.9326, 0.5355], ["Si", 0.1289, 0.5786, 0.701], ["O", 0.1558, 0.1533, 0.475], ["Si", 0.3848, 0.076, 0.5854], ["N", 0.6231, 0.333, 0.7209], ["O", 0.7595, 0.2376, 0.4987], ["Ta", 0.9439, 0.2732, 0.7882], ["O", 0.5748, 0.9936, 0.6266], ["O", 0.877, 0.7898, 0.865], ["Si", 0.2945, 0.3833, 0.7114], ["O", 0.3873, 0.2381, 0.9027], ["O", 0.2222, 0.1149, 0.9183], ["O", 0.1262, 0.6218, 0.7467], ["O", 0.116, 0.906, 0.8406], ["N", 0.417, 0.8381, 0.9712], ["O", 0.7751, 0.7055, 0.5877], ["O", 0.7195, 0.492, 0.5938], ["O", 0.0289, 0.9401, 0.7669], ["O", 0.8008, 0.2135, 0.6996], ["O", 0.0395, 0.0931, 0.5649], ["O", 0.0314, 0.3139, 0.8327], ["Si", 0.9928, 0.6439, 0.7433], ["O", 0.8131, 0.887, 0.9906], ["O", 0.1972, 0.7203, 0.5681], ["Si", 0.6315, 0.2879, 0.9326], ["O", 0.2592, 0.1038, 0.5702], ["O", 0.6137, 0.9256, 0.954], ["O", 0.0076, 0.7626, 0.5363], ["O", 0.9409, 0.0432, 0.6306], ["O", 0.7394, 0.7492, 0.9407], ["O", 0.4102, 0.3472, 0.6903], ["O", 0.0128, 0.907, 0.9075], ["O", 0.4239, 0.9528, 0.573], ["O", 0.1757, 0.48, 0.8546], ["O", 0.0294, 0.2155, 0.7458], ["O", 0.3718, 0.6157, 0.7851], ["O", 0.6922, 0.4421, 0.512], ["O", 0.3382, 0.8219, 0.8132], ["O", 0.3897, 0.0907, 0.6327], ["O", 0.3567, 0.0636, 0.8584], ["Si", 0.1534, 0.7975, 0.5329], ["Si", 0.492, 0.1543, 0.5152], ["Si", 0.8774, 0.5452, 0.6716], ["O", 0.555, 0.1965, 0.6625], ["O", 0.5501, 0.0511, 0.4951], ["Si", 0.5389, 0.3199, 0.6801], ["Si", 0.7373, 0.8764, 0.9509], ["O", 0.5848, 0.1947, 0.9609], ["O", 0.1027, 0.7223, 0.8874], ["O", 0.7206, 0.7302, 0.7387], ["O", 0.7931, 0.2399, 0.7728], ["Si", 0.679, 0.6326, 0.9382], ["N", 0.3324, 0.4682, 0.9132], ["Si", 0.7408, 0.8541, 0.7535], ["O", 0.0297, 0.1018, 0.8162], ["O", 0.9322, 0.4127, 0.7736], ["O", 0.3772, 0.346, 0.9724], ["Si", 0.0546, 0.0181, 0.6544]]}, "structure_after_r2scan": {"lattice_angstrom": [[12.219, 0.0, 0.0], [0.0, 12.219, 0.0], [0.0, 0.0, 33.967]], "sites_fractional": [["In", 0.1128, 0.9839, 0.4845], ["In", 0.2242, 0.2257, 0.4274], ["In", 0.9907, 0.4928, 0.4442], ["In", 0.303, 0.7967, 0.4513], ["In", 0.4732, 0.9625, 0.4536], ["In", 0.9013, 0.2289, 0.4627], ["In", 0.5028, 0.499, 0.4395], ["In", 0.7601, 0.7315, 0.458], ["As", 0.1143, 0.3803, 0.3951], ["As", 0.3886, 0.1149, 0.4023], ["As", 0.1262, 0.8969, 0.4093], ["As", 0.3695, 0.6339, 0.4041], ["As", 0.6374, 0.3588, 0.4074], ["As", 0.9197, 0.0923, 0.4052], ["As", 0.6339, 0.8672, 0.4116], ["As", 0.8693, 0.6252, 0.402], ["In", 0.9906, 0.2418, 0.3566], ["In", 0.2533, 0.0015, 0.359], ["In", 0.0036, 0.7546, 0.3627], ["In", 0.2548, 0.5049, 0.3578], ["In", 0.507, 0.255, 0.36], ["In", 0.7487, 0.9983, 0.364], ["In", 0.5078, 0.7533, 0.3613], ["In", 0.7404, 0.4929, 0.3603], ["As", 0.125, 0.125, 0.3148], ["As", 0.375, 0.375, 0.3148], ["As", 0.125, 0.625, 0.3148], ["As", 0.375, 0.875, 0.3148], ["As", 0.625, 0.125, 0.3148], ["As", 0.875, 0.375, 0.3148], ["As", 0.625, 0.625, 0.3148], ["As", 0.875, 0.875, 0.3148], ["In", 0.0, 0.0, 0.2698], ["In", 0.25, 0.25, 0.2698], ["In", 0.0, 0.5, 0.2698], ["In", 0.25, 0.75, 0.2698], ["In", 0.5, 0.0, 0.2698], ["In", 0.75, 0.25, 0.2698], ["In", 0.5, 0.5, 0.2698], ["In", 0.75, 0.75, 0.2698], ["As", 0.125, 0.375, 0.2248], ["As", 0.375, 0.125, 0.2248], ["As", 0.125, 0.875, 0.2248], ["As", 0.375, 0.625, 0.2248], ["As", 0.625, 0.375, 0.2248], ["As", 0.875, 0.125, 0.2248], ["As", 0.625, 0.875, 0.2248], ["As", 0.875, 0.625, 0.2248], ["In", 0.0, 0.25, 0.1799], ["In", 0.25, 0.0, 0.1799], ["In", 0.0, 0.75, 0.1799], ["In", 0.25, 0.5, 0.1799], ["In", 0.5, 0.25, 0.1799], ["In", 0.75, 0.0, 0.1799], ["In", 0.5, 0.75, 0.1799], ["In", 0.75, 0.5, 0.1799], ["As", 0.125, 0.125, 0.1349], ["As", 0.375, 0.375, 0.1349], ["As", 0.125, 0.625, 0.1349], ["As", 0.375, 0.875, 0.1349], ["As", 0.625, 0.125, 0.1349], ["As", 0.875, 0.375, 0.1349], ["As", 0.625, 0.625, 0.1349], ["As", 0.875, 0.875, 0.1349], ["In", 0.0028, 0.0014, 0.0857], ["In", 0.2539, 0.249, 0.086], ["In", 0.0073, 0.5003, 0.0879], ["In", 0.2463, 0.7472, 0.0851], ["In", 0.4825, 0.0129, 0.0919], ["In", 0.7494, 0.2498, 0.0926], ["In", 0.49, 0.5064, 0.0912], ["In", 0.7435, 0.7591, 0.0928], ["As", 0.1466, 0.3968, 0.0388], ["As", 0.3421, 0.0927, 0.0421], ["As", 0.1294, 0.8753, 0.034], ["As", 0.3572, 0.5998, 0.0414], ["As", 0.6061, 0.3613, 0.0519], ["As", 0.8712, 0.1379, 0.0439], ["As", 0.6101, 0.8807, 0.052], ["As", 0.8664, 0.6302, 0.051], ["In", 0.9961, 0.2796, 0.0052], ["In", 0.2578, 0.8156, 0.9669], ["In", 0.9549, 0.7755, 0.0042], ["In", 0.2434, 0.4767, 0.9673], ["In", 0.4766, 0.2282, 0.0106], ["In", 0.7081, 0.0342, 0.0093], ["In", 0.5061, 0.7248, 0.0117], ["In", 0.7399, 0.4897, 0.017], ["O", 0.4942, 0.8325, 0.8974], ["Si", 0.5087, 0.6786, 0.6501], ["N", 0.8997, 0.3379, 0.9096], ["O", 0.4813, 0.7847, 0.6244], ["O", 0.0256, 0.9039, 0.6897], ["N", 0.7988, 0.7769, 0.5182], ["Ta", 0.0244, 0.3841, 0.5406], ["O", 0.8422, 0.1153, 0.5733], ["O", 0.776, 0.3691, 0.844], ["O", 0.5037, 0.999, 0.703], ["Si", 0.602, 0.4673, 0.6121], ["O", 0.6062, 0.5333, 0.7201], ["O", 0.6775, 0.7958, 0.8653], ["Si", 0.8694, 0.2762, 0.675], ["Si", 0.9676, 0.8724, 0.7309], ["Si", 0.8166, 0.2401, 0.5863], ["O", 0.5125, 0.6886, 0.838], ["O", 0.8376, 0.9007, 0.732], ["Si", 0.1157, 0.166, 0.9287], ["Si", 0.3856, 0.6755, 0.8249], ["O", 0.4356, 0.0202, 0.9312], ["O", 0.2458, 0.5306, 0.6139], ["Si", 0.3084, 0.4876, 0.8697], ["Si", 0.0842, 0.6384, 0.9324], ["O", 0.9824, 0.6163, 0.4848], ["Si", 0.6854, 0.2978, 0.5199], ["Si", 0.4289, 0.4541, 0.5414], ["O", 0.9802, 0.6899, 0.954], ["Si", 0.2245, 0.5764, 0.57], ["Si", 0.6775, 0.6394, 0.7081], ["O", 0.3601, 0.3393, 0.5436], ["O", 0.1143, 0.0928, 0.6847], ["O", 0.9757, 0.744, 0.7346], ["Ta", 0.0541, 0.3982, 0.8805], ["Si", 0.8356, 0.4063, 0.9453], ["Si", 0.8106, 0.2807, 0.8768], ["O", 0.7925, 0.8201, 0.8016], ["O", 0.4817, 0.1408, 0.5664], ["O", 0.738, 0.4618, 0.7739], ["O", 0.2119, 0.2667, 0.7098], ["O", 0.8102, 0.9217, 0.9188], ["O", 0.8381, 0.4017, 0.6839], ["Si", 0.1638, 0.0066, 0.5788], ["Si", 0.0935, 0.2098, 0.7057], ["O", 0.899, 0.9763, 0.856], ["O", 0.2204, 0.0001, 0.7885], ["N", 0.2434, 0.4745, 0.6924], ["O", 0.3235, 0.3913, 0.7602], ["Si", 0.6276, 0.434, 0.7512], ["Si", 0.7791, 0.7466, 0.8404], ["O", 0.1479, 0.9591, 0.6237], ["O", 0.6229, 0.5954, 0.9851], ["O", 0.574, 0.5907, 0.6245], ["Si", 0.9361, 0.0332, 0.5872], ["Si", 0.4077, 0.3287, 0.9292], ["Si", 0.5186, 0.0564, 0.6608], ["O", 0.3246, 0.6194, 0.8624], ["O", 0.6428, 0.6318, 0.5396], ["O", 0.6443, 0.1029, 0.7477], ["Si", 0.49, 0.9004, 0.9389], ["O", 0.7705, 0.5216, 0.9346], ["O", 0.5626, 0.2568, 0.5088], ["O", 0.7327, 0.3335, 0.9635], ["O", 0.5262, 0.4309, 0.7813], ["Si", 0.3489, 0.0919, 0.9049], ["O", 0.899, 0.5481, 0.5529], ["O", 0.5854, 0.383, 0.648], ["O", 0.926, 0.602, 0.7863], ["O", 0.6535, 0.5954, 0.464], ["Si", 0.7204, 0.2072, 0.7392], ["Si", 0.9142, 0.8476, 0.5284], ["O", 0.5886, 0.634, 0.908], ["N", 0.9805, 0.3655, 0.4881], ["Si", 0.0009, 0.6139, 0.5307], ["N", 0.4974, 0.4921, 0.5008], ["O", 0.081, 0.5046, 0.9286], ["O", 0.9152, 0.32, 0.5712], ["Ta", 0.2641, 0.2508, 0.5144], ["O", 0.709, 0.2198, 0.9], ["O", 0.3353, 0.5477, 0.5469], ["O", 0.8991, 0.423, 0.9872], ["O", 0.8705, 0.183, 0.8494], ["Si", 0.4008, 0.4585, 0.7907], ["O", 0.5906, 0.7159, 0.6848], ["Si", 0.7132, 0.736, 0.5557], ["O", 0.3945, 0.6241, 0.6633], ["Si", 0.5659, 0.7355, 0.8776], ["O", 0.5424, 0.3317, 0.9316], ["O", 0.9585, 0.9191, 0.4927], ["Si", 0.9044, 0.8828, 0.8893], ["Si", 0.5403, 0.8823, 0.6009], ["O", 0.702, 0.2737, 0.5669], ["Si", 0.1272, 0.8315, 0.8864], ["O", 0.6339, 0.8326, 0.5721], ["O", 0.2359, 0.8648, 0.9094], ["O", 0.5196, 0.4402, 0.5762], ["O", 0.1387, 0.2882, 0.5479], ["O", 0.7844, 0.6052, 0.6828], ["Si", 0.5578, 0.0022, 0.7474], ["N", 0.9968, 0.5432, 0.7061], ["O", 0.9529, 0.495, 0.8556], ["O", 0.2696, 0.3403, 0.4723], ["N", 0.1048, 0.5309, 0.5479], ["O", 0.8187, 0.2472, 0.6328], ["Si", 0.2751, 0.5726, 0.6578], ["O", 0.0027, 0.2692, 0.6776], ["O", 0.1981, 0.7395, 0.4944], ["O", 0.0679, 0.1602, 0.9724], ["Si", 0.9628, 0.0898, 0.8592], ["O", 0.3796, 0.4233, 0.8361], ["O", 0.1959, 0.6521, 0.9607], ["Ta", 0.3518, 0.9559, 0.8138], ["O", 0.027, 0.1092, 0.8987], ["O", 0.909, 0.9123, 0.5701], ["Ta", 0.8403, 0.4964, 0.8157], ["Si", 0.0998, 0.9687, 0.8045], ["Si", 0.6272, 0.537, 0.5065], ["O", 0.758, 0.6174, 0.8354], ["O", 0.6308, 0.8937, 0.7543], ["O", 0.3744, 0.1458, 0.5013], ["Si", 0.8296, 0.5627, 0.5949], ["O", 0.1323, 0.2915, 0.9146], ["O", 0.9173, 0.5403, 0.6296], ["N", 0.4595, 0.0027, 0.7821], ["O", 0.1771, 0.6529, 0.6736], ["N", 0.173, 0.9185, 0.5405], ["Si", 0.1376, 0.5607, 0.7063], ["O", 0.157, 0.1482, 0.4805], ["Si", 0.3982, 0.061, 0.5894], ["N", 0.6329, 0.3134, 0.7251], ["O", 0.7695, 0.2236, 0.4961], ["Ta", 0.9517, 0.2521, 0.7923], ["O", 0.5887, 0.9754, 0.6311], ["O", 0.885, 0.7668, 0.8681], ["Si", 0.3031, 0.3633, 0.714], ["O", 0.3876, 0.2185, 0.9031], ["O", 0.2283, 0.0946, 0.9247], ["O", 0.1338, 0.604, 0.7522], ["O", 0.1188, 0.8829, 0.8412], ["N", 0.4242, 0.83, 0.9739], ["O", 0.7862, 0.6882, 0.5924], ["O", 0.7307, 0.4754, 0.5987], ["O", 0.0283, 0.9264, 0.7684], ["O", 0.8097, 0.1904, 0.7039], ["O", 0.0529, 0.0773, 0.5693], ["O", 0.038, 0.294, 0.8385], ["Si", 0.9999, 0.6225, 0.7491], ["O", 0.8101, 0.8855, 0.9927], ["O", 0.2127, 0.7099, 0.5721], ["Si", 0.6469, 0.2545, 0.9406], ["O", 0.2714, 0.0873, 0.5762], ["O", 0.6217, 0.9151, 0.954], ["O", 0.02, 0.7489, 0.5411], ["O", 0.9511, 0.0315, 0.6346], ["O", 0.7445, 0.7303, 0.9457], ["O", 0.4202, 0.3281, 0.694], ["O", 0.0225, 0.8845, 0.91], ["O", 0.438, 0.9382, 0.5771], ["O", 0.1818, 0.4614, 0.8596], ["O", 0.0384, 0.2022, 0.7496], ["O", 0.3791, 0.5911, 0.788], ["O", 0.7045, 0.4289, 0.5127], ["O", 0.3438, 0.799, 0.8157], ["O", 0.4038, 0.0743, 0.6368], ["O", 0.3512, 0.0396, 0.861], ["Si", 0.165, 0.7839, 0.5368], ["Si", 0.5002, 0.1426, 0.5186], ["Si", 0.8873, 0.5229, 0.6765], ["O", 0.5683, 0.1779, 0.6672], ["O", 0.5547, 0.0372, 0.4987], ["Si", 0.5494, 0.3016, 0.6838], ["Si", 0.7442, 0.859, 0.9523], ["O", 0.6147, 0.1583, 0.9728], ["O", 0.1079, 0.6995, 0.8901], ["O", 0.7253, 0.7085, 0.7441], ["O", 0.8024, 0.2212, 0.7769], ["Si", 0.6792, 0.6159, 0.9421], ["N", 0.3427, 0.4458, 0.9158], ["Si", 0.746, 0.8333, 0.7574], ["O", 0.0404, 0.0836, 0.8197], ["O", 0.94, 0.3935, 0.781], ["O", 0.3679, 0.3162, 0.9752], ["Si", 0.0615, 0.996, 0.6587]]}, "definitions": "The barrier for holes is the channel's valence edge less the insulator's, and that for electrons is the insulator's conduction edge less the channel's. By our own rule, the glass's valence edge passes over one filled level for every 20 anions, which in oxides usually puts it 0.2 to 0.7 eV under the highest, and with nitrogen can put it further. Its conduction edge passes over up to as many empty levels that are spread over fewer than ten atoms.", "notes_on_the_results": {"why_null": "Most of this design's stacks have no gap, so charge can cross their interfaces and pin the line-up. The mean barriers are left null, as are those of each stack with no gap."}, "run_times": ["r²SCAN and HSE06 on the channel's crystal in our DFT code (8 atoms): 52 s on 16 vCPUs (AMD EPYC).", "melt, quench and vibrations of the glass with PET-MAD, 6 runs (115 atoms): 2,370 to 4,252 s each on 4 vCPUs (AMD EPYC).", "r²SCAN relaxation of the glass in our DFT code, 6 runs (115 atoms): 132 to 365 s each on 16 vCPUs (AMD EPYC, Intel Xeon).", "levels of the glass in our DFT code, once with HSE06 and twice with dielectric-dependent PBE0, 6 runs (115 atoms): 312 to 806 s each on 16 vCPUs (AMD EPYC, Intel Xeon).", "melt and quench of the insulator on the channel with PET-MAD, 10 runs (271 atoms): 1,083 to 1,576 s each on 16 vCPUs (AMD EPYC).", "r²SCAN relaxation of the stack in our DFT code, 10 runs (271 atoms): 432 to 842 s each on 16 vCPUs (AMD EPYC, Intel Xeon)."]}